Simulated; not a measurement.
{"material": "amorphous Nb₀.₉Sm₀.₁O₁.₇₅N₀.₄₄ on monolayer WSe₂", "family": "amorphous insulators on monolayer channels", "design": {"channel": "WSe2", "host": "Nb", "guest": "Sm", "share": 0.1, "nitrogen": 0.2}, "what": "one cell of amorphous Nb₀.₉Sm₀.₁O₁.₇₅N₀.₄₄", "formula": "Nb29Sm3N14O56", "method": "Quenched from the melt with the learned potential PET-MAD, which also gave the vibrations, and relaxed with its cell in r²SCAN (our DFT code). The gap with vibrations is from one snapshot, so its difference from the gap at rest is noisy. A gap is at Γ. It passes over one filled level for every 20 anions, and up to as many empty ones that are spread over fewer than ten atoms. The optical permittivity is from r²SCAN in VASP.", "check_against_measurements": {"summary": "This method failed its check, against 20 barriers for holes by photoemission on MoS₂ and WS₂ of one or more layers. A change of insulator was 1.31 eV off (root mean square), where 0.5 was allowed and predicting no change gives 1.28. The values were 1.0 eV off, and the worst, one each of TiO₂ and ZnO, 2.5 eV. Three changes of channel on silica were 0.95 eV off, against 0.57. Six conduction edges by internal photoemission were from 0.4 eV too low to 1.4 eV too high. These figures are from before hydrogen was tethered to the anions in the melt. The channel's gap, which the barrier for electrons subtracts, is unchecked, as are the density, the permittivity and the bonds.", "properties": {}}, "known_limit": "Where our DFT code holds a lanthanide's 4f shell in the core, it uses pslibrary's PAW files with an added f projector. That projector was set by agreement with VASP, so a repeat in VASP isn't wholly independent.", "caveats": ["The learned potential treated Sm as Y. DFT has Sm with its 4f shell in the core, so the edges leave out any 4f levels.", "By our own rule, a cell is partly crystallised if its cations' strongest Bragg peak is over half a perfect crystal's. Glassy ones have 0.15 to 0.4 of it, and some lie between.", "The hybrid's gaps of these glasses can miss those of real films by about 2 eV either way. Silica's is 9.9 eV against a measured 8.9 (Afanas'ev and Stesmans, 2000)."], "quench_ps": 14.7, "partly_crystallised": false, "gap_ev": {"r2scan": 2.856, "hse06": 3.688, "dielectric_dependent_pbe0": 4.146, "dielectric_dependent_pbe0_with_vibrations": 3.977}, "cations": {"Nb": {"anions_around": 5.31, "median_bond_angstrom": 1.975}, "Sm": {"anions_around": 7.0, "median_bond_angstrom": 2.397}}, "largest_force_left_ev_angstrom": 0.032, "structure_from_learned_potential": {"lattice_angstrom": [[11.886, 0.0, 0.0], [0.0, 11.886, 0.0], [0.0, 0.0, 11.886]], "sites_fractional": [["O", 0.2058, 0.799, 0.5208], ["O", 0.8076, 0.3222, 0.8747], ["O", 0.0171, 0.9219, 0.0846], ["N", 0.2817, 0.2348, 0.5029], ["Nb", 0.5874, 0.0152, 0.9652], ["O", 0.9964, 0.7967, 0.5048], ["N", 0.4557, 0.2526, 0.3425], ["O", 0.1058, 0.9903, 0.6188], ["O", 0.9683, 0.9931, 0.4031], ["Sm", 0.5562, 0.074, 0.2625], ["Nb", 0.677, 0.4188, 0.795], ["Nb", 0.4732, 0.5002, 0.9872], ["O", 0.5661, 0.5947, 0.9034], ["O", 0.9425, 0.1236, 0.0998], ["Nb", 0.6467, 0.7282, 0.8271], ["O", 0.1271, 0.8498, 0.299], ["O", 0.4115, 0.8227, 0.4103], ["Nb", 0.5321, 0.7594, 0.3134], ["O", 0.0397, 0.7811, 0.7812], ["O", 0.49, 0.4603, 0.1461], ["O", 0.7701, 0.5585, 0.1527], ["O", 0.5958, 0.2305, 0.146], ["O", 0.558, 0.4693, 0.7056], ["O", 0.7731, 0.5419, 0.7968], ["Nb", 0.8653, 0.7849, 0.579], ["O", 0.3854, 0.6332, 0.579], ["Nb", 0.8718, 0.0035, 0.03], ["Nb", 0.0334, 0.7994, 0.1738], ["O", 0.9649, 0.4138, 0.6861], ["N", 0.1769, 0.212, 0.2581], ["O", 0.6181, 0.2491, 0.7578], ["O", 0.1624, 0.1716, 0.0338], ["N", 0.8916, 0.9291, 0.6544], ["N", 0.2017, 0.0421, 0.4355], ["Nb", 0.8489, 0.4869, 0.584], ["Nb", 0.2939, 0.1536, 0.3437], ["O", 0.2244, 0.4841, 0.1426], ["Nb", 0.546, 0.5742, 0.5777], ["Nb", 0.7676, 0.8859, 0.3073], ["Nb", 0.0298, 0.9295, 0.7544], ["O", 0.9847, 0.5593, 0.2202], ["O", 0.9492, 0.7042, 0.0508], ["Nb", 0.8859, 0.1285, 0.382], ["N", 0.595, 0.3634, 0.9354], ["O", 0.3793, 0.0454, 0.2739], ["Nb", 0.1465, 0.1515, 0.561], ["Nb", 0.2941, 0.6234, 0.1691], ["Nb", 0.7002, 0.1857, 0.6307], ["Nb", 0.1569, 0.1675, 0.875], ["O", 0.0292, 0.3738, 0.1232], ["N", 0.7782, 0.7751, 0.743], ["O", 0.0941, 0.2036, 0.7135], ["O", 0.6761, 0.3864, 0.3142], ["O", 0.5461, 0.6441, 0.4168], ["N", 0.7325, 0.0992, 0.9764], ["O", 0.6768, 0.7539, 0.2279], ["O", 0.9348, 0.2414, 0.2837], ["O", 0.759, 0.3575, 0.6542], ["N", 0.1613, 0.6903, 0.1257], ["N", 0.4918, 0.1267, 0.9105], ["O", 0.5719, 0.1963, 0.5367], ["O", 0.5985, 0.9093, 0.3358], ["Nb", 0.0636, 0.2256, 0.1507], ["Nb", 0.3182, 0.7115, 0.4642], ["O", 0.4359, 0.7212, 0.2011], ["Nb", 0.936, 0.2845, 0.7701], ["N", 0.8909, 0.7886, 0.2474], ["O", 0.7972, 0.3269, 0.1078], ["O", 0.7805, 0.9015, 0.1022], ["O", 0.2981, 0.2098, 0.8413], ["O", 0.4721, 0.4396, 0.504], ["O", 0.423, 0.2775, 0.6816], ["O", 0.9074, 0.6298, 0.6261], ["O", 0.3852, 0.3979, 0.9085], ["O", 0.7528, 0.7029, 0.9613], ["O", 0.7679, 0.8251, 0.4599], ["O", 0.0232, 0.2644, 0.899], ["O", 0.7021, 0.554, 0.5501], ["O", 0.5697, 0.6898, 0.6895], ["O", 0.3693, 0.6119, 0.0217], ["Nb", 0.7953, 0.7013, 0.118], ["Nb", 0.7128, 0.2642, 0.0045], ["O", 0.8562, 0.1627, 0.7164], ["N", 0.903, 0.9625, 0.873], ["O", 0.891, 0.452, 0.4452], ["N", 0.6216, 0.8844, 0.8596], ["Nb", 0.4369, 0.2892, 0.5229], ["O", 0.2828, 0.6231, 0.3374], ["Nb", 0.072, 0.5376, 0.095], ["Nb", 0.5481, 0.3449, 0.2461], ["Sm", 0.8604, 0.4239, 0.2581], ["Nb", 0.4617, 0.264, 0.8382], ["N", 0.7711, 0.0457, 0.2964], ["O", 0.0249, 0.1969, 0.4885], ["O", 0.1358, 0.0133, 0.8491], ["O", 0.6785, 0.0373, 0.6774], ["Nb", 0.1101, 0.913, 0.4433], ["O", 0.0254, 0.5312, 0.9459], ["O", 0.7928, 0.1841, 0.4945], ["Sm", 0.9184, 0.6529, 0.8598], ["Nb", 0.7739, 0.9412, 0.7713], ["O", 0.5449, 0.9806, 0.1068]]}, "structure_after_r2scan": {"lattice_angstrom": [[12.08, -0.155, -0.033], [-0.155, 12.049, 0.042], [-0.033, 0.042, 11.68]], "sites_fractional": [["O", 0.222, 0.816, 0.5185], ["O", 0.8009, 0.322, 0.8771], ["O", 0.0105, 0.9162, 0.081], ["N", 0.2789, 0.2428, 0.505], ["Nb", 0.5878, 0.0091, 0.9658], ["O", 0.0087, 0.8072, 0.5208], ["N", 0.4492, 0.2539, 0.3443], ["O", 0.1059, 0.0012, 0.6259], ["O", 0.9755, 0.996, 0.4033], ["Sm", 0.5482, 0.067, 0.2688], ["Nb", 0.6733, 0.4148, 0.7941], ["Nb", 0.4716, 0.4986, 0.9843], ["O", 0.5705, 0.5962, 0.9078], ["O", 0.9525, 0.1192, 0.098], ["Nb", 0.6515, 0.7283, 0.8288], ["O", 0.127, 0.8551, 0.2994], ["O", 0.4263, 0.8205, 0.3985], ["Nb", 0.543, 0.7471, 0.3044], ["O", 0.0363, 0.7919, 0.7774], ["O", 0.489, 0.4554, 0.1437], ["O", 0.7749, 0.5486, 0.1406], ["O", 0.5879, 0.225, 0.1472], ["O", 0.553, 0.4664, 0.7083], ["O", 0.7693, 0.5386, 0.7902], ["Nb", 0.8693, 0.7881, 0.5798], ["O", 0.3914, 0.6389, 0.5747], ["Nb", 0.8712, 0.0044, 0.0322], ["Nb", 0.0366, 0.7984, 0.1723], ["O", 0.952, 0.4237, 0.7016], ["N", 0.1701, 0.2197, 0.2598], ["O", 0.6186, 0.2475, 0.761], ["O", 0.169, 0.1939, 0.0352], ["N", 0.8889, 0.9382, 0.6501], ["N", 0.1979, 0.0524, 0.4402], ["Nb", 0.841, 0.4915, 0.5901], ["Nb", 0.2866, 0.1595, 0.3434], ["O", 0.2163, 0.4888, 0.1492], ["Nb", 0.5438, 0.5735, 0.5805], ["Nb", 0.7732, 0.8842, 0.2955], ["Nb", 0.0239, 0.9384, 0.7559], ["O", 0.9846, 0.564, 0.2258], ["O", 0.959, 0.6924, 0.0498], ["Nb", 0.8904, 0.1248, 0.3843], ["N", 0.5919, 0.3623, 0.9357], ["O", 0.3673, 0.0527, 0.2715], ["Nb", 0.1447, 0.1593, 0.5647], ["Nb", 0.2917, 0.6241, 0.1661], ["Nb", 0.6972, 0.1892, 0.6272], ["Nb", 0.1572, 0.1731, 0.8766], ["O", 0.0227, 0.3807, 0.1289], ["N", 0.7754, 0.7783, 0.7341], ["O", 0.0932, 0.2156, 0.7186], ["O", 0.671, 0.383, 0.3138], ["O", 0.5508, 0.6388, 0.4147], ["N", 0.7302, 0.0926, 0.9822], ["O", 0.6839, 0.7383, 0.2207], ["O", 0.9342, 0.2365, 0.2821], ["O", 0.7508, 0.3576, 0.6487], ["N", 0.1654, 0.6951, 0.1213], ["N", 0.4994, 0.1259, 0.9163], ["O", 0.5709, 0.2001, 0.5344], ["O", 0.6112, 0.8977, 0.3261], ["Nb", 0.0611, 0.2342, 0.1484], ["Nb", 0.325, 0.722, 0.4615], ["O", 0.4433, 0.7074, 0.1946], ["Nb", 0.9319, 0.2877, 0.7799], ["N", 0.8962, 0.7817, 0.2444], ["O", 0.7891, 0.3111, 0.1094], ["O", 0.7823, 0.8996, 0.109], ["O", 0.3017, 0.1984, 0.8419], ["O", 0.4647, 0.441, 0.506], ["O", 0.427, 0.2689, 0.6817], ["O", 0.907, 0.6343, 0.6272], ["O", 0.3871, 0.3927, 0.9049], ["O", 0.764, 0.705, 0.9571], ["O", 0.7811, 0.818, 0.453], ["O", 0.0164, 0.2585, 0.9087], ["O", 0.6987, 0.5542, 0.5514], ["O", 0.57, 0.6866, 0.6909], ["O", 0.3653, 0.6011, 0.0162], ["Nb", 0.8049, 0.6913, 0.1162], ["Nb", 0.7021, 0.255, 0.0033], ["O", 0.8536, 0.17, 0.7185], ["N", 0.896, 0.9648, 0.8732], ["O", 0.8879, 0.4516, 0.4535], ["N", 0.6247, 0.8805, 0.8606], ["Nb", 0.4339, 0.2913, 0.5202], ["O", 0.2801, 0.6352, 0.3368], ["Nb", 0.0688, 0.5447, 0.0971], ["Nb", 0.5451, 0.3416, 0.2441], ["Sm", 0.8619, 0.4188, 0.2594], ["Nb", 0.4628, 0.2596, 0.8397], ["N", 0.7797, 0.0406, 0.2948], ["O", 0.0238, 0.1993, 0.491], ["O", 0.1224, 0.0228, 0.8607], ["O", 0.6769, 0.0417, 0.6785], ["Nb", 0.1131, 0.9164, 0.4456], ["O", 0.0308, 0.5243, 0.9442], ["O", 0.792, 0.1783, 0.4926], ["Sm", 0.9262, 0.6431, 0.8476], ["Nb", 0.7728, 0.9434, 0.7651], ["O", 0.5414, 0.9698, 0.1072]]}, "run_times": ["r²SCAN and HSE06 on the channel in our DFT code, 2 runs (3 to 12 atoms): 24 to 45 s each on 16 vCPUs (AMD EPYC, Intel Xeon).", "melt, quench and vibrations of the glass with PET-MAD, 6 runs (102 atoms): 1,970 to 2,601 s each on 4 vCPUs (AMD EPYC).", "r²SCAN relaxation of the glass in our DFT code, 5 runs (102 atoms): 301 to 576 s each on 16 vCPUs (AMD EPYC).", "levels of the glass in our DFT code, once with HSE06 and twice with dielectric-dependent PBE0, 5 runs (102 atoms): 281 to 441 s each on 16 vCPUs (AMD EPYC, Intel Xeon).", "r²SCAN relaxation of the glass in our DFT code, with no result: 318 s on 16 vCPUs (AMD EPYC).", "melt and quench of the film with PET-MAD, 16 runs (132 atoms): 1,771 to 2,637 s each on 4 vCPUs (AMD EPYC).", "relaxation of the sheet on the film with PET-MAD and D3, 16 runs (168 atoms): 226 to 807 s each on 4 vCPUs (AMD EPYC, Intel Xeon).", "r²SCAN+rVV10 relaxation of the stack in our DFT code, 16 runs (168 atoms): 99 to 246 s each on 16 vCPUs (AMD EPYC, Intel Xeon)."]}